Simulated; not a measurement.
{"formula": "Ba2PtRhN2", "space_group": "Pmmm", "property": "orbital make-up of the electronic states", "method": {"name": "r²SCAN, with Löwdin's projections of the states", "program": "our DFT code", "known_error": "In our tests on 61 crystals, our DFT code and VASP agreed within 0.05 eV on a centre and 1 point on a share nine times in ten, but another choice of orbitals often changes a share by 10 to 60% of itself, and typically moves a centre by 0.1 eV, or by 0.3 for an early metal's d and 0.7 for a metal's p."}, "notes": ["Our DFT code projects the states on free atoms' orbitals, made orthogonal by Löwdin's method, and our own script averages over energy, so counts and shares are approximate.", "A shell's centre is the mean energy of the middle 80% of its filled states, over all its element's atoms, and its marks are the means around their 10% and 90% points. Its count includes its share of the bonds, so a formally empty shell has one too.", "What a shell has below the lowest energy that is counted, as in the 2s bands of N, O and F, is left out, so its count can be short.", "Energies are from the Fermi level, and states are counted down to −12 eV, or −17 for Ba 5p. A shell may have gaps between its marks, so its centre is a mean and needn't be a level. Weight in a distant band can pull a mark far out, and the centre too.", "Densities of states are of both spins, and are converged to about 5%, except beside narrow peaks and in dips. Those at the Fermi level are averaged over about 0.1 eV, so beside a steep edge they take in its tail.", "The rest of the states lies in shells that aren't named, such as most elements' outer s, or in no orbital, as between the atoms. Most metals' empty p shells aren't projected on, so their neighbours' counts and shares take in part of that weight.", "The empty d shell of Ba is projected on for the shares, and not for the counts.", "The d shell of Ba is wide enough to take in part of the neighbours' states, so its weight at the Fermi level can be too high.", "These states are calculated without spin–orbit coupling, which would split Ba 5p and Pt 5d."], "structure": {"cell": {"a": 3.817, "b": 3.83, "c": 8.534}, "sites": [["Ba", "2q", 0, 0, 0.2559], ["Pt", "1f", 0.5, 0.5, 0], ["Rh", "1h", 0.5, 0.5, 0.5], ["N", "1b", 0.5, 0, 0], ["N", "1g", 0, 0.5, 0.5]], "relaxed_in": "r²SCAN", "starting_structure": "a calculated one from the Open Quantum Materials Database"}, "values": {"filled_shells": {"Ba 5p": {"electrons_per_atom": 6.0, "centre_eV": -13.14, "lower_mark_eV": -14.0, "upper_mark_eV": -12.1}, "Pt 5d": {"electrons_per_atom": 8.5, "centre_eV": -3.65, "lower_mark_eV": -5.9, "upper_mark_eV": -2.0}, "Rh 4d": {"electrons_per_atom": 8.0, "centre_eV": -2.24, "lower_mark_eV": -4.9, "upper_mark_eV": -1.0}, "N 2p": {"electrons_per_atom": 4.2, "centre_eV": -4.03, "lower_mark_eV": -6.7, "upper_mark_eV": -1.2}}, "states_at_the_fermi_level_per_eV_per_atom": 0.31, "mean_states_per_eV_per_atom_in_ranges_from_the_fermi_level": {"−1.5 to 0 eV": 0.44, "−0.3 to 0 eV": 0.34, "0 to 0.3 eV": 0.3, "0 to 1.5 eV": 0.35}, "shares_at_the_fermi_level_percent": {"N 2p": 31, "Rh 4d": 25, "Ba 5d": 20, "Pt 5d": 17, "the rest": 6}, "states_at_the_fermi_level_per_eV_per_atom_of_its_element": {"Ba 5d": 0.19, "Pt 5d": 0.33, "Rh 4d": 0.48, "N 2p": 0.29}}, "ground_state": {"method": "r²SCAN", "program": "our DFT code", "energy_above_hull_meV_per_atom": 7, "magnetic_order": "none"}, "notes_on_the_results": {"notes": ["Within 1.5 eV of the Fermi level the density of states, per eV and atom and averaged over about 0.1 eV, is highest (1.10) at the lower end of that range. Within 1.5 eV of the Fermi level it is lowest (0.29) at +0.25 eV."]}, "run_times": {"this_property": ["Our DFT code, r²SCAN single point with density of states, 2 runs (6 atoms, 324 k-points, 2,312-point k-mesh for the density of states): 16 to 19 s each on 16 vCPUs (AMD EPYC).", "Of these, the runs added for the analysis of the shells (methods run: r²SCAN) used 5.1 vCPU-minutes.", "Of these, the runs added for the analysis of the Fermi level (methods run: r²SCAN) used 4.3 vCPU-minutes.", "A calculation may also rest on runs that weren't added for it."]}}